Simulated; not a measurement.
{"series": "Scattering at the faces of TiSi2 (C54), with one adsorbed C in the cell", "what_changes": "the face", "about": "These values are gathered from the members' own records, and the series may have further members that aren't given here. A pair of members is compared in the methods that have both. The methods disagree on it if two put it in opposite orders, each by more than any stated margin, and it's otherwise too close to tell if one is within that margin. Signs are counted likewise. A percentage is null where the mean size is within the margin. Agreement between methods doesn't show that they're right.", "quantities": [{"quantity": "the defect's cross-section, in Å²", "methods_and_checks": ["Plane-wave PAW DFT in the DFT code gave the probabilities with which the face reflects each Bloch state at the Fermi level of a half-infinite crystal into each other one. Boltzmann's equation then gave what that costs a current along the face, with the crystal's own band velocities and one mean free path for all states. Nothing is fitted. Structures were relaxed in r²SCAN (with rVV10 under a sheet), in cells about 1 nm wide, but for steps and ordered layers. A learned potential first relaxed any defects and roughness, and annealed or melted any cover that was laid at random, which may have ordered. All methods share those structures. Faces and their endings were chosen by their geometry, and not by their energies. drift_lost is 0 for a face that keeps every electron's velocity along it, and 1 for a diffuse one, and it passes 1 where electrons are turned back. One minus it is the specularity that gives a thick film the same resistivity under Fuchs' boundary condition on this crystal's own Fermi surface. That isn't the one that the free-electron formula would fit, nor the share that keeps its wavevector. The added resistivity times the thickness is for one such face on a film that is much thicker than the mean free path, and doesn't depend on that path. Both are means over the current's directions in the face, unless one is named. A point defect's cross-section is the rise in drift_lost over the flat bare face's, times the area for each defect. The atoms are frozen. Left out are roughness on scales beyond the cell, any conduction by surface states or by a covering layer itself, collisions while an electron lingers at the face, and a thin film's own quantised bands. This method missed its lab check. The main method differed from 14 measured rises in resistivity of thin single-crystal films, of 6 elemental metals, by a factor of 1.8 on average (all too low), with a guessed roughness or cover and the other face diffuse. In the one magnet it was over fourfold too low. It differed from 12 measured effects of covering or roughening a face by a factor of 2.0 on average, and on differences between one metal's covers did hardly better than predicting none. Nearly all of those measurements are from one laboratory. No compound has a firm check. Earlier calculations of scattering at faces missed too. For adsorbates in eight small cells, a cutoff of 570 eV, a thicker slab and a denser self-consistent mesh each moved drift_lost by at most 1.5%, four times the summed k-points by at most 3% (but one bare face's by 7%), and a deeper and finer relaxation by at most 6%. Cells 1.5 times as wide moved it by at most 3% for four rough faces and by +13% for an oxidised one, and raised four lone adsorbates' cross-sections by 0 to 23%. A smearing of 0.2 eV can itself change a face's reflections. Quantum wave packets, in tight-binding models fitted to DFT, were run on wide unrelaxed films 4 to 10 nm thick, with a lifetime of 15 fs. Their rise over the bulk's resistivity was the following multiple of this model's for the same finite film: 1.07 to 1.4 for rough Cu(111) and Cu(100), 1.4 to 1.6 for rough Rh(111), 1.6 to 2.4 for rough Mo(100), 0.8 to 0.9 for flat Cu(111), 1.2 to 1.3 for flat Rh(111), and 1.6 to 1.9 for flat Mo(100). On flat Cu(100) they gave a rise of 2 to 4%, where this model gives under 0.5%."], "members": [{"member": "TiSi2(001)", "note": "It has one in each 157 Å². In this cell the flat bare face is reconstructed, with its outermost atoms 0.16 Å rms off the crystal's period. It may differ in another cell or when warm.", "r²SCAN": 34.9, "PBEsol": 35.4, "LAK": 35.4}, {"member": "TiSi2(010), ending in Si that lies 0.72 Å above the next layer, of Ti", "note": "It has one in each 163 Å². In this cell the flat bare face is reconstructed, with 4 of its atoms over 0.8 Å from any of the crystal's sites. It may differ in another cell or when warm.", "r²SCAN": 46.7, "PBEsol": 47.1, "LAK": 46.5}], "agreement": {"margin": 1.5, "all methods": {"on_each_member's_sign": {"agree": 2, "disagree": 0}, "on_each_pair's_order": {"agree": 1, "disagree": 0}}, "PBEsol against r²SCAN": {"on_each_member's_sign": {"agree": 2, "disagree": 0}, "on_each_pair's_order": {"agree": 1, "disagree": 0}, "mean_difference": 0.45, "mean_absolute_difference_as_percent_of_the_mean_size": 1.1, "mean_absolute_difference_in_changes_between_members_as_percent_of_their_mean_size": 0.8}, "LAK against r²SCAN": {"on_each_member's_sign": {"agree": 2, "disagree": 0}, "on_each_pair's_order": {"agree": 1, "disagree": 0}, "mean_difference": 0.15, "mean_absolute_difference_as_percent_of_the_mean_size": 0.9, "mean_absolute_difference_in_changes_between_members_as_percent_of_their_mean_size": 5.9}}}, {"quantity": "the rise in resistivity times thickness for one defect on each nm², in µΩ cm nm", "methods_and_checks": ["Plane-wave PAW DFT in the DFT code gave the probabilities with which the face reflects each Bloch state at the Fermi level of a half-infinite crystal into each other one. Boltzmann's equation then gave what that costs a current along the face, with the crystal's own band velocities and one mean free path for all states. Nothing is fitted. Structures were relaxed in r²SCAN (with rVV10 under a sheet), in cells about 1 nm wide, but for steps and ordered layers. A learned potential first relaxed any defects and roughness, and annealed or melted any cover that was laid at random, which may have ordered. All methods share those structures. Faces and their endings were chosen by their geometry, and not by their energies. drift_lost is 0 for a face that keeps every electron's velocity along it, and 1 for a diffuse one, and it passes 1 where electrons are turned back. One minus it is the specularity that gives a thick film the same resistivity under Fuchs' boundary condition on this crystal's own Fermi surface. That isn't the one that the free-electron formula would fit, nor the share that keeps its wavevector. The added resistivity times the thickness is for one such face on a film that is much thicker than the mean free path, and doesn't depend on that path. Both are means over the current's directions in the face, unless one is named. A point defect's cross-section is the rise in drift_lost over the flat bare face's, times the area for each defect. The atoms are frozen. Left out are roughness on scales beyond the cell, any conduction by surface states or by a covering layer itself, collisions while an electron lingers at the face, and a thin film's own quantised bands. This method missed its lab check. The main method differed from 14 measured rises in resistivity of thin single-crystal films, of 6 elemental metals, by a factor of 1.8 on average (all too low), with a guessed roughness or cover and the other face diffuse. In the one magnet it was over fourfold too low. It differed from 12 measured effects of covering or roughening a face by a factor of 2.0 on average, and on differences between one metal's covers did hardly better than predicting none. Nearly all of those measurements are from one laboratory. No compound has a firm check. Earlier calculations of scattering at faces missed too. For adsorbates in eight small cells, a cutoff of 570 eV, a thicker slab and a denser self-consistent mesh each moved drift_lost by at most 1.5%, four times the summed k-points by at most 3% (but one bare face's by 7%), and a deeper and finer relaxation by at most 6%. Cells 1.5 times as wide moved it by at most 3% for four rough faces and by +13% for an oxidised one, and raised four lone adsorbates' cross-sections by 0 to 23%. A smearing of 0.2 eV can itself change a face's reflections. Quantum wave packets, in tight-binding models fitted to DFT, were run on wide unrelaxed films 4 to 10 nm thick, with a lifetime of 15 fs. Their rise over the bulk's resistivity was the following multiple of this model's for the same finite film: 1.07 to 1.4 for rough Cu(111) and Cu(100), 1.4 to 1.6 for rough Rh(111), 1.6 to 2.4 for rough Mo(100), 0.8 to 0.9 for flat Cu(111), 1.2 to 1.3 for flat Rh(111), and 1.6 to 1.9 for flat Mo(100). On flat Cu(100) they gave a rise of 2 to 4%, where this model gives under 0.5%."], "members": [{"member": "TiSi2(001)", "note": "It has one in each 157 Å². In this cell the flat bare face is reconstructed, with its outermost atoms 0.16 Å rms off the crystal's period. It may differ in another cell or when warm.", "r²SCAN": 5.74, "PBEsol": 5.83, "LAK": 5.79}, {"member": "TiSi2(010), ending in Si that lies 0.72 Å above the next layer, of Ti", "note": "It has one in each 163 Å². In this cell the flat bare face is reconstructed, with 4 of its atoms over 0.8 Å from any of the crystal's sites. It may differ in another cell or when warm.", "r²SCAN": 9.03, "PBEsol": 9.13, "LAK": 9.0}], "agreement": {"margin": 0.2, "all methods": {"on_each_member's_sign": {"agree": 2, "disagree": 0}, "on_each_pair's_order": {"agree": 1, "disagree": 0}}, "PBEsol against r²SCAN": {"on_each_member's_sign": {"agree": 2, "disagree": 0}, "on_each_pair's_order": {"agree": 1, "disagree": 0}, "mean_difference": 0.095, "mean_absolute_difference_as_percent_of_the_mean_size": 1.3, "mean_absolute_difference_in_changes_between_members_as_percent_of_their_mean_size": 0.3}, "LAK against r²SCAN": {"on_each_member's_sign": {"agree": 2, "disagree": 0}, "on_each_pair's_order": {"agree": 1, "disagree": 0}, "mean_difference": 0.01, "mean_absolute_difference_as_percent_of_the_mean_size": 0.5, "mean_absolute_difference_in_changes_between_members_as_percent_of_their_mean_size": 2.4}}}]}